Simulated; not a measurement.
{"formula": "SnP2O6F2", "space_group": "P-3", "property": "phonon spectrum", "method": {"name": "harmonic phonons by finite displacements in r²SCAN+rVV10", "program": "The DFT code for the forces and phonopy 4.13 for the interpolation, with our own scripts for the force constants and sums", "known_error": "In our tests of r²SCAN on insulators without moments, the highest optical frequency at Γ, without any longitudinal shift, was typically 1.3% from the measured one (91 crystals) and the entropy at 298 K 1.2% (62), with nine in ten within about 6 and 4%, but one soft polar mode was 30% too low."}, "notes": ["The force constants are from frozen waves at 8 distinct wavevectors, on a superlattice that is at least 13 Å across.", "The LO–TO splitting is from Born charges and ε∞ found by perturbation theory with r²SCAN.", "The optical frequencies at Γ are without the shift of the longitudinal modes.", "The sums over the modes are given whether or not the crystal survives to each temperature, and leave out anharmonicity and thermal expansion.", "An instability between the calculated wavevectors could be missed, as could a weak one to a uniform strain.", "The Debye temperature is that of a Debye spectrum with the same mean frequency, and can lie far from the usual one, which rests on the sound waves.", "The dispersion's lines are in the reciprocal axes of the conventional cell, and run from Γ up to the wave that doubles the primitive cell. A point with * is interpolated, which is least sure for the lowest branches, and can make a real mode imaginary. At ζ = 0 the longitudinal modes have their shift for that direction.", "The values leave out spin–orbit coupling.", "The remaining notes are on the crystal's structure and ground state.", "The gap in r²SCAN+rVV10 is typically 20 to 30% too narrow, by our tests."], "caution": "The crystal's structure or ground state is in some doubt; see the notes after the results.", "values": {"has_imaginary_modes": false, "highest_frequency_cm-1": 1249, "optical_frequencies_at_gamma_cm-1": [117, 117, 142, 142, 195, 208, 208, 209, 246, 246, 345, 377, 394, 394, 411, 411, 488, 510, 598, 598, 612, 612, 905, 925, 1064, 1091, 1091, 1115, 1121, 1121], "highest_longitudinal_frequency_at_gamma_cm-1": 1249, "frequencies_at_zone_boundary_cm-1": {"A": [38, 38, 49, 114, 114, 151, 151, 189, 189, 194, 220, 256, 256, 340, 384, 393, 393, 412, 412, 513, 527, 597, 597, 612, 612, 922, 940, 1090, 1090, 1115, 1121, 1121, 1125], "L": [60, 82, 126, 140, 144, 149, 165, 180, 198, 211, 237, 252, 254, 323, 381, 382, 402, 405, 421, 495, 496, 596, 610, 618, 629, 913, 915, 1069, 1070, 1095, 1132, 1141, 1240], "M": [62, 89, 128, 136, 144, 153, 159, 182, 198, 207, 238, 251, 260, 320, 379, 383, 405, 406, 416, 493, 498, 594, 614, 620, 631, 907, 917, 1060, 1079, 1093, 1132, 1141, 1249]}, "dispersion_cm-1": {"(ζ, 0, 0)": {"ζ = 0": [0, 0, 0, 117, 117, 142, 149, 195, 208, 208, 209, 246, 286, 345, 377, 394, 411, 411, 412, 489, 510, 598, 598, 612, 627, 905, 925, 1064, 1091, 1091, 1115, 1121, 1249], "ζ = 1/4": [42, 63, 94, 123, 136, 152, 157, 179, 198, 211, 221, 255, 268, 349, 365, 387, 408, 410, 415, 489, 505, 598, 608, 616, 627, 905, 922, 1058, 1091, 1097, 1117, 1131, 1249], "ζ = 1/2": [62, 89, 128, 136, 144, 153, 159, 182, 198, 207, 238, 251, 260, 320, 379, 383, 405, 406, 416, 493, 498, 594, 614, 620, 631, 907, 917, 1060, 1079, 1093, 1132, 1141, 1249]}, "(ζ, ζ, 0)": {"ζ = 0": [0, 0, 0, 117, 117, 142, 149, 195, 208, 208, 209, 246, 286, 345, 377, 394, 411, 411, 412, 489, 510, 598, 598, 612, 627, 905, 925, 1064, 1091, 1091, 1115, 1121, 1249], "ζ = 1/3*": [56, 128, 128, 140, 140, 172, 172, 172, 178, 229, 229, 239, 247, 356, 356, 387, 398, 398, 413, 495, 495, 604, 619, 619, 622, 912, 912, 1068, 1068, 1122, 1122, 1132, 1249], "ζ = 1/2": [62, 89, 128, 136, 144, 153, 159, 182, 198, 207, 238, 251, 260, 320, 379, 383, 405, 406, 416, 493, 498, 594, 614, 620, 631, 907, 917, 1060, 1079, 1093, 1132, 1141, 1249]}, "(0, 0, ζ)": {"ζ = 0": [0, 0, 0, 117, 117, 142, 142, 195, 208, 208, 221, 246, 246, 345, 380, 394, 394, 411, 411, 510, 530, 598, 598, 612, 612, 925, 935, 1091, 1091, 1115, 1121, 1121, 1126], "ζ = 1/4*": [26, 26, 35, 115, 115, 146, 146, 195, 199, 199, 221, 252, 252, 342, 382, 393, 393, 411, 411, 511, 529, 598, 598, 612, 612, 923, 938, 1091, 1091, 1115, 1121, 1121, 1126], "ζ = 1/2": [38, 38, 49, 114, 114, 151, 151, 189, 189, 194, 220, 256, 256, 340, 384, 393, 393, 412, 412, 513, 527, 597, 597, 612, 612, 922, 940, 1090, 1090, 1115, 1121, 1121, 1125]}}, "density_of_states": {"bin_width_cm-1": 100, "percent_of_modes": [6, 21, 12, 10, 12, 4, 10, 0, 0, 6, 8, 8, 3]}, "mean_frequency_cm-1": 500, "mean_frequency_by_element_cm-1": {"Sn": 212, "P": 663, "O": 533, "F": 380}, "debye_temperature_of_the_mean_frequency_K": 958, "widest_gap_cm-1": 274, "branch_groups": [{"branches": 13, "range_cm-1": [0, 286], "kinetic_energy_percent": {"O": 43, "F": 26, "Sn": 18, "P": 12}}, {"branches": 6, "range_cm-1": [320, 421], "kinetic_energy_percent": {"O": 68, "F": 15}}, {"branches": 2, "range_cm-1": [488, 530], "kinetic_energy_percent": {"O": 71, "P": 15, "F": 14}}, {"branches": 4, "range_cm-1": [594, 631], "kinetic_energy_percent": {"O": 64, "P": 26}}, {"branches": 2, "range_cm-1": [905, 940], "kinetic_energy_percent": {"F": 56, "P": 32, "O": 12}}, {"branches": 6, "range_cm-1": [1057, 1249], "kinetic_energy_percent": {"O": 68, "P": 31}}], "zero_point_energy_meV_per_atom": 92.9, "vibrational_free_energy_meV_per_atom": {"50 K": 93, "100 K": 91, "200 K": 83, "298 K": 69, "600 K": -7, "1000 K": -158}, "vibrational_entropy_J_per_K_mol_atoms": {"50 K": 1.3, "100 K": 4.6, "200 K": 11.2, "298 K": 17.0, "600 K": 30.2, "1000 K": 41.7}, "isochoric_heat_capacity_J_per_K_mol_atoms": {"50 K": 2.7, "100 K": 6.9, "200 K": 12.6, "298 K": 16.1, "600 K": 21.4, "1000 K": 23.5}, "isochoric_specific_heat_at_298_K_J_per_g_K": 0.564, "mean_on_site_force_constant_N_per_m": {"Sn": 477, "P": 1082, "O": 389, "F": 258}, "rms_displacement_along_one_axis_at_298_K_Å": {"Sn": 0.085, "P": 0.086, "O": 0.108, "F": 0.128}, "rms_displacement_along_one_axis_at_0_K_Å": {"Sn": 0.034, "P": 0.042, "O": 0.06, "F": 0.065}, "rms_displacement_by_axis_at_298_K_Å": {"Sn": {"c": 0.107, "perpendicular to c": 0.072}, "P": {"c": 0.096, "perpendicular to c": 0.08}, "O": {"c": 0.132, "perpendicular to c": 0.094}, "F": {"c": 0.099, "perpendicular to c": 0.14}}}, "structure": {"cell": {"a": 5.005, "c": 6.66}, "sites": [["Sn", "1a", 0, 0, 0], ["P", "2d", "1/3", "2/3", 0.2386], ["O", "6g", 0.0645, 0.356, 0.1785], ["F", "2d", "1/3", "2/3", 0.4699]], "relaxed_in": "r²SCAN+rVV10", "starting_structure": "a calculated one from the Open Quantum Materials Database"}, "ground_state": {"method": "r²SCAN+rVV10", "program": "dft", "energy_above_hull_meV_per_atom": 0, "magnetic_order": "none"}, "notes_on_the_results": {"notes": ["The zone's boundary is listed only where a wave doubles the cell. The softest mode there has 39% of its kinetic energy on Sn, 34% on O and 20% on P, and moves the atoms mostly perpendicular to c.", "The remaining notes are on the crystal's structure and ground state.", "The crystal's relaxation moved far from the starting structure."]}, "run_times": {"this_property": ["r²SCAN+rVV10 single point, 13 runs (11 atoms, 96 k-points): 10 to 16 s each on 4 vCPUs (AMD EPYC), summing to 3.1 min.", "r²SCAN+rVV10 single point, 6 runs (22 atoms, 48 k-points): 8 to 12 s each on 16 vCPUs (AMD EPYC), summing to 57 s.", "r²SCAN+rVV10 single point, 104 runs: from 7 s (22 atoms, 48 k-points) to 43 s (44 atoms, 24 k-points) on 16 vCPUs, summing to 36 min.", "r²SCAN DFPT permittivity and Born charges with their ground state (11 atoms, 81 k-points, further k-points of its own for the field's response): 7 s on 16 vCPUs (AMD EPYC).", "phonopy, phonon spectrum and thermal properties from given force constants (11 atoms): 6 s on 4 vCPUs (AMD EPYC).", "phonopy, phonon density of states from given force constants (11 atoms): 3 s on 4 vCPUs (AMD EPYC).", "phonopy, phonon dispersion from given force constants (11 atoms): 2 s on 4 vCPUs (AMD EPYC).", "Together these used 10 vCPU-hours."]}}